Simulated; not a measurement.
{"formula": "CsNaLiH3", "space_group": "Cmcm", "property": "effective masses", "method": {"name": "r²SCAN without spin–orbit coupling or phonons, as the bare bands' conductivity masses, averaged over each edge's carriers at 300 K", "program": "The DFT code and BoltzTraP2 26.3.1", "known_error": "In our tests against HSE06 with spin–orbit coupling, r²SCAN's mean masses were 8% off for the electrons of 12 semiconductors and 13% off for the holes of nine, which were mostly too light."}, "notes": ["A carrier's mass is the harmonic mean over directions.", "The distance to the next band is the least at one k-point, among the states within 0.1 eV of the edge.", "Coordinates of k are in the reciprocal axes of the conventional cell.", "The remaining notes are on the crystal's structure and ground state.", "The gap in r²SCAN is typically 20 to 30% too narrow, by our tests."], "structure": {"cell": {"a": 6.085, "b": 10.958, "c": 6.061}, "sites": [["Cs", "4c", 0, 0.2435, 0.25], ["Na", "4c", 0, 0.562, 0.25], ["Li", "4c", 0, 0.9419, 0.25], ["H", "4c", 0, 0.7682, 0.25], ["H", "8e", 0.2299, 0, 0]], "relaxed_in": "r²SCAN", "starting_structure": "a calculated one from the Alexandria database"}, "values": {"electron_mass_mₑ": 0.5, "electron_masses_by_direction_mₑ": {"along b": 0.45, "along c": 0.51, "along a": 0.55}, "electron_density_of_states_mass_mₑ": 1.2, "effective_density_of_conduction_states_at_300_K_per_cm3": 3.5e+19, "conduction_bottom_at": "zone-boundary point k = (0.5, 0.5, 0.5)", "distance_to_the_next_conduction_band_eV": 0.0, "hole_mass_mₑ": 0.88, "hole_masses_by_direction_mₑ": {"along c": 0.57, "along a": 0.69, "along b": 4.8}, "hole_density_of_states_mass_mₑ": 1.1, "effective_density_of_valence_states_at_300_K_per_cm3": 3e+19, "valence_top_at": "Γ", "distance_to_the_next_valence_band_eV": 1.34}, "ground_state": {"method": "r²SCAN", "program": "dft", "energy_above_hull_meV_per_atom": 35, "magnetic_order": "none"}, "run_times": {"this_property": ["r²SCAN single point with band energies, 2 runs (12 atoms, 60 k-points): 8 s (bands at 1 k-point) and 12 s (bands at 58 k-points) on 4 vCPUs (Intel Xeon).", "r²SCAN single point with band energies, 5 runs (12 atoms, 60 k-points): from 7 s (bands at 105 k-points) to 11 s (bands at 276 k-points) on 16 vCPUs (Intel Xeon), summing to 46 s.", "BoltzTraP2, band interpolation and Boltzmann transport (12 atoms, 3 bands, 654 irreducible k-points): 20 s on 4 vCPUs (AMD EPYC).", "Together these used 15 vCPU-minutes."]}}